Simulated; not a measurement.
{"formula": "Si2ON2", "space_group": "Cmc2_1", "property": "a dopant's or impurity's charge states, levels and formation energy", "of": {"defect": "interstitial Na"}, "series": ["Guests between the atoms in Si2ON2 (Cmc2_1)", "Na between the atoms in different crystals"], "results": {"r²SCAN": {"method": {"name": "r²SCAN supercell at one k-point, searched from several starting structures in PBEsol, corrected for its size, and set against HSE06's band edges, with the energies of the states that are stable or nearly so from a larger supercell of 160 atoms", "program": "VASP 6.6.1 for the supercells and the alignment of the band edges, and our DFT code for the host's permittivities, gap in HSE06 and competing phases, with our own scripts for the search, the relaxations and the size correction", "known_error": "As it's run here, against 10 measured levels of interstitials (all in Si or Ge), this method was 0.08 eV off on average, or 7% of the gap (18% at worst), where guessing mid-gap is 27% off. Any that it didn't find in the gap (2) count as at its edge. That passed our mark. The tests of the method as it's run here weren't blind: the calculation, and our rules for which values count, were refined after results on those cases had been seen, though nothing was fitted to them. Formation energies were checked only for 8 interstitial 3d metals in Si, and were 0.43 eV (16%) from measured ones on average, and mostly too low.", "formation_energies": "They are VASP's, all raised by 0.03 eV, which is our DFT code's difference from it on single points at a charge of +1, each with its own elements. That is because VASP's PAW files here are lighter."}, "values": {"host_band_gap_in_HSE06_eV": 6.62, "stable_charges": [1], "further_charges_may_be_stable": true, "transition_levels": [], "formation_energy_with_fermi_level_at_valence_band_top_eV": {"+1": -3.16}, "formation_energy_with_fermi_level_in_mid_gap_eV": 0.15, "growth_for_these_energies": {"favours_the_defect": "most", "chemical_potentials_from_elements_at_0_K_eV": {"Na": -0.78}, "in_equilibrium_with": ["elemental Si", "solid Si₃N₄ from the Materials Project", "solid NaSiON (structure by analogy)"]}}, "bader_charges": {"method": "Bader's partition of r²SCAN's density in our DFT code, on VASP's structures and spins, in units of e. They are usually much smaller than formal charges.", "by_the_cell's_charge": {"+1": {"guest": 0.87, "nearest_neighbours": [{"element": "O", "count": 3, "mean_charge": -1.7, "in_the_perfect_crystal": -1.7}, {"element": "N", "count": 2, "mean_charge": -2.42, "in_the_perfect_crystal": -2.41}]}, "−1": {"guest": 0.88, "nearest_neighbours": [{"element": "O", "count": 3, "mean_charge": -1.71, "in_the_perfect_crystal": -1.7}, {"element": "N", "count": 4, "mean_charge": -2.41, "in_the_perfect_crystal": -2.41}]}, "−2": {"guest": 0.88, "nearest_neighbours": [{"element": "O", "count": 3, "mean_charge": -1.71, "in_the_perfect_crystal": -1.7}, {"element": "N", "count": 3, "mean_charge": -2.41, "in_the_perfect_crystal": -2.41}]}}}, "second_code": {"method": "Our DFT code repeated the stable states in r²SCAN as single points on VASP's structures and spins, with its own PAW files and its own energies of the elements. It then searched each for a lower electronic state, with the spin free and the atoms held. The structures, the band edges, any change in a larger supercell and any hydrogen-like estimate are taken from the first calculation, so those aren't checked.", "formation_energy_from_the_elements_in_mid_gap": {"VASP_eV": -0.65, "dft_eV": -0.62, "difference_as_percent": 4.2}, "search_by_charge": {"+1": "It found no state more than 0.05 eV lower.", "−1": "It found no state more than 0.05 eV lower.", "−2": "It found no state more than 0.05 eV lower."}}}, "HSE06": {"method": {"name": "HSE06 supercell at one k-point, with the atoms relaxed from where r²SCAN left them after a search in PBEsol, and also from where the other hybrid did, and corrected for its size, with r²SCAN's changes of energy in a larger supercell of 160 atoms", "program": "Our DFT code, after the semilocal runs in VASP 6.6.1, with our own scripts for the search, the relaxations and the size correction", "known_error": "As it's run here, against 9 measured levels of interstitials (all in Si or Ge), this method was 0.13 eV off on average, or 12% of the gap (28% at worst), where guessing mid-gap is 26% off. Any that it didn't find in the gap (2) count as at its edge. That missed our pass mark, since it lacked over a fifth of the levels. It gave no value for 1 more. The tests of the method as it's run here weren't blind: the calculation, and our rules for which values count, were refined after results on those cases had been seen, though nothing was fitted to them."}, "values": {"host_band_gap_eV": 6.6, "stable_charges": [1], "further_charges_may_be_stable": true, "transition_levels": []}}, "DD-RSH-CAM": {"method": {"name": "DD-RSH-CAM supercell at one k-point, with the atoms relaxed from where r²SCAN left them after a search in PBEsol, and also from where the other hybrid did, and corrected for its size, with r²SCAN's changes of energy in a larger supercell of 160 atoms", "program": "Our DFT code, after the semilocal runs in VASP 6.6.1, with our own scripts for the search, the relaxations and the size correction", "known_error": "As it's run here, against 9 measured levels of interstitials (all in Si or Ge), this method was 0.23 eV off on average, or 20% of the gap (54% at worst), and mostly too high, where guessing mid-gap is 26% off. Any that it didn't find in the gap (2) count as at its edge. That missed our pass mark, since it lacked over a fifth of the levels. It gave no value for 1 more. The tests of the method as it's run here weren't blind: the calculation, and our rules for which values count, were refined after results on those cases had been seen, though nothing was fitted to them."}, "values": {"host_band_gap_eV": 8.13, "stable_charges": [1], "further_charges_may_be_stable": true, "transition_levels": []}}}, "agreement": "The functionals r²SCAN, HSE06 and DD-RSH-CAM agree that this defect can turn positive (a donor level), and that it is stable at a charge of +1. A level counts here however deep it is, and needn't dope the crystal. Further charges may be stable in each. These results aren't independent: the hybrids start from r²SCAN's structures and spins, or from each other's, and try no other charge, and r²SCAN takes HSE06's band edges.", "formation_energy_from_the_elements_in_mid_gap": {"about": "The guest comes from its element at 0 K, and any atom that it replaces returns to its own, so no compound limits their chemical potentials. The Fermi level is in the middle of HSE06's gap, and each method has its own lowest charge there. The elements have r²SCAN's structures and magnetic orders in each method, but for weak moments and moves worth under 0.05 eV, and any change that r²SCAN found in a larger supercell is added in each. Unless it's noted otherwise, the r²SCAN and rev-vdW-DF2 values are VASP's, shifted by our DFT code's difference from it on single points in r²SCAN. The HSE06 value comes from the same code and supercells as its levels, with no dispersion forces. The rev-vdW-DF2 value comes from single points in VASP on r²SCAN's structures and spins, at each charge within 0.5 eV of the lowest in r²SCAN. HSE06's and rev-vdW-DF2's formation energies haven't been checked against measurements.", "r²SCAN": {"program": "VASP, shifted towards our DFT code", "charge": 1, "energy_eV": -0.62}, "HSE06": {"program": "our DFT code", "charge": 1, "energy_eV": -0.38, "by_charge_with_fermi_level_at_valence_band_top_eV": {"+1": -3.67}}, "rev-vdW-DF2": {"program": "VASP, shifted towards our DFT code", "charge": 1, "energy_eV": -0.47}, "agreement": {"on_the_sign": "they agree", "spread_eV": 0.24, "spread_as_percent_of_the_mean_size": 49}}, "explaining_quantities": {"about": "These are for the first supercell, and the charges that came out stable, except those whose energy is only an estimate. Each functional relaxes from the last one's structure, and stops once it's predicted to gain under 8 meV more (16 in r²SCAN, after its first step), so distances may be a few hundredths of an Å off its own minimum, or still the last one's. One k-point can split bonds that should be equal, by as much as 6% for a soft centre in a narrow gap, and so a splitting of that size doesn't show a real distortion. A guest's move off its site may be false too. Orbitals are Kohn–Sham ones at the supercell's one k-point, which misses the band edges, and count from that functional's own valence-band top with no correction for the cell's charge, so they aren't transition levels. The nearest atoms needn't all be bonded.", "host_band_edges_on_r²SCAN's_structure_with_the_mean_potentials_aligned": {"r²SCAN": {"valence_band_top_eV": 0.0, "conduction_band_bottom_eV": 5.63}, "HSE06": {"valence_band_top_eV": -0.72, "conduction_band_bottom_eV": 5.9}}, "host_static_permittivity_in_r²SCAN_principal_values": [5.4, 6.1, 6.5], "r²SCAN": {"moments_and_shares": "within VASP's atomic spheres", "by_charge": {"+1": {"no_atom_moved_in_this_functional": true, "nearest_atoms_Å": {"O": [2.27, 2.4, 2.6], "N": [2.46, 2.46]}, "largest_move_of_a_host_atom_Å": 0.12, "the_cell's_moment_μB": 0, "highest_filled_orbital": {"eV": -0.19, "percent_on_the_guest": 0}, "lowest_empty_orbital": {"eV": 6.0, "percent_on_the_guest": 3}}, "-1": {"is_settled": false, "nearest_atoms_Å": {"O": [2.31, 2.4, 2.62], "N": [2.44, 2.61, 2.77, 2.84]}, "largest_move_of_a_host_atom_Å": 1.2, "the_cell's_moment_μB": 0, "highest_filled_orbital": {"eV": 2.43, "percent_on_the_guest": 0}, "lowest_empty_orbital": {"eV": 5.56, "percent_on_the_guest": 1}}, "-2": {"is_settled": false, "nearest_atoms_Å": {"O": [2.33, 2.45, 2.55], "N": [2.45, 2.62, 2.63]}, "largest_move_of_a_host_atom_Å": 1.61, "the_cell's_moment_μB": 1, "moment_on_the_guest_μB": 0.0, "highest_filled_orbital": {"eV": 4.39, "percent_on_the_guest": 0}, "lowest_empty_orbital": {"eV": 5.66, "percent_on_the_guest": 1}}}}, "HSE06": {"moments_and_shares": "Hirshfeld's and Voronoi's, in our DFT code", "by_charge": {"+1": {"no_atom_moved_in_this_functional": true, "nearest_atoms_Å": {"O": [2.27, 2.4, 2.6], "N": [2.46, 2.46]}, "largest_move_of_a_host_atom_Å": 0.12, "the_cell's_moment_μB": 0, "highest_filled_orbital": {"eV": -0.21, "percent_on_the_guest": 0}, "lowest_empty_orbital": {"eV": 6.96, "percent_on_the_guest": 3}}, "-1": {"is_settled": false, "nearest_atoms_Å": {"O": [2.31, 2.4, 2.62], "N": [2.44, 2.61, 2.78, 2.84]}, "largest_move_of_a_host_atom_Å": 1.19, "the_cell's_moment_μB": 0, "highest_filled_orbital": {"eV": 2.66, "percent_on_the_guest": 0}, "lowest_empty_orbital": {"eV": 6.59, "percent_on_the_guest": 1}}, "-2": {"is_settled": false, "nearest_atoms_Å": {"O": [2.33, 2.47, 2.56], "N": [2.44, 2.62, 2.64]}, "largest_move_of_a_host_atom_Å": 1.6, "the_cell's_moment_μB": 1, "moment_on_the_guest_μB": 0.0, "highest_filled_orbital": {"eV": 4.87, "percent_on_the_guest": 0}, "lowest_empty_orbital": {"eV": 6.57, "percent_on_the_guest": 1}}}}, "DD-RSH-CAM": {"moments_and_shares": "Hirshfeld's and Voronoi's, in our DFT code", "by_charge": {"+1": {"nearest_atoms_Å": {"O": [2.31, 2.46, 2.6], "N": [2.49, 2.49, 2.85, 2.85]}, "largest_move_of_a_host_atom_Å": 0.11, "the_cell's_moment_μB": 0, "highest_filled_orbital": {"eV": -0.22, "percent_on_the_guest": 0}, "lowest_empty_orbital": {"eV": 8.5, "percent_on_the_guest": 4}}, "-1": {"is_settled": false, "nearest_atoms_Å": {"O": [2.32, 2.45, 2.63], "N": [2.44, 2.65, 2.77, 2.79]}, "largest_move_of_a_host_atom_Å": 1.18, "the_cell's_moment_μB": 0, "highest_filled_orbital": {"eV": 2.95, "percent_on_the_guest": 0}, "lowest_empty_orbital": {"eV": 8.24, "percent_on_the_guest": 1}}, "-2": {"is_settled": false, "nearest_atoms_Å": {"O": [2.32, 2.51, 2.61], "N": [2.41, 2.59, 2.69], "Si": [2.89]}, "largest_move_of_a_host_atom_Å": 1.56, "the_cell's_moment_μB": 1, "moment_on_the_guest_μB": 0.0, "highest_filled_orbital": {"eV": 5.38, "percent_on_the_guest": 0}, "lowest_empty_orbital": {"eV": 8.24, "percent_on_the_guest": 1}}, "-3": {"is_settled": false, "nearest_atoms_Å": {"N": [2.32, 2.58, 2.7, 2.79], "O": [2.39, 2.5, 2.79]}, "largest_move_of_a_host_atom_Å": 1.68, "the_cell's_moment_μB": 0, "highest_filled_orbital": {"eV": 3.65, "percent_on_the_guest": 0}, "lowest_empty_orbital": {"eV": 8.21, "percent_on_the_guest": 2}}}}}, "structure": {"host": {"relaxed_in": "r²SCAN", "relaxed_by": "our DFT code", "cell": {"a": 8.885, "b": 5.501, "c": 4.856}, "sites": [["Si", "8b", 0.1768, 0.1507, 0], ["O", "4a", 0, 0.2111, 0.0515], ["N", "8b", 0.2182, 0.1241, 0.6551]], "starting_structure": "a measured one from the Crystallography Open Database"}, "defect_in_r²SCAN": {"supercell_vectors_Å": [[8.885, -5.501, 0.0], [-8.885, -5.501, 0.0], [0.0, -5.501, -9.712]], "the_16_nearest_atoms_from_the_guest_by_charge_Å": {"+1": [["O", 0.0, -2.26, 0.1], ["O", 0.0, 0.91, -2.22], ["N", 1.95, 1.36, 0.63], ["N", -1.95, 1.36, 0.63], ["O", 0.0, 0.88, 2.45], ["N", 2.47, -1.36, 0.64], ["N", -2.47, -1.36, 0.65], ["Si", -2.92, 0.14, -0.11], ["Si", 2.92, 0.14, -0.11], ["N", -2.48, -0.02, -1.77], ["N", 2.48, -0.02, -1.77], ["Si", -1.6, 1.24, 2.33], ["Si", 1.59, 1.24, 2.33], ["Si", 1.59, -2.64, -0.12], ["Si", -1.59, -2.64, -0.12], ["O", 0.0, 3.16, 0.13]], "-1, not settled": [["O", -0.19, 2.29, 0.16], ["O", -0.18, -0.95, -2.19], ["N", 1.89, -1.39, 0.67], ["N", -2.11, -1.39, 0.66], ["O", -0.14, -0.94, 2.44], ["N", 2.33, 1.34, 0.68], ["N", 2.27, 0.01, -1.7], ["Si", 1.43, 2.59, -0.06], ["Si", 1.47, -1.25, 2.34], ["N", -2.64, 1.34, 0.68], ["Si", -3.07, -0.16, -0.08], ["Si", 1.43, -1.24, -2.48], ["Si", 3.13, -0.19, 0.01], ["O", -0.17, -3.15, 0.17], ["N", -2.65, -0.01, -1.74], ["Si", -1.74, -1.28, 2.34]], "-2, not settled": [["O", -0.28, 2.32, 0.06], ["N", 1.91, -1.39, 0.64], ["O", -0.16, -0.94, -2.26], ["O", -0.19, -0.98, 2.34], ["N", 2.18, 1.32, 0.61], ["N", -2.15, -1.41, 0.56], ["Si", 1.35, 2.58, -0.12], ["N", 2.37, -0.03, -1.78], ["Si", 1.43, -1.27, 2.29], ["N", -2.71, 1.33, 0.59], ["Si", -3.1, -0.18, -0.16], ["O", -0.17, -3.13, 0.1], ["Si", -1.79, -1.33, 2.26], ["Si", 1.46, -1.26, -2.54], ["Si", 3.19, -0.12, -0.04], ["Si", 1.44, -2.86, -0.1]]}}}, "notes": {"on all the methods": ["Charges from +1 to −5 were calculated, in a supercell of 80 atoms whose images lie 10.4 Å apart. There, at one mean-value k-point, away from Γ, VASP relaxed 94 defect structures with PBEsol, and then, with r²SCAN, the best at each charge that the defect held. A relaxation stops, often at its first step in the second functional, once it is predicted to gain under 4 meV more in the first or 8 meV in the second (16 after its first step), and that gain is counted. One that runs out of steps may have up to 50 meV left. The size correction (after Kumagai and Oba) uses a static permittivity of 5.4 to 6.5 by axis. Of the structures in PBEsol, 40 began from random places, at charges of +1, −1, −2 and −3, and two of these came to no usable end. Where PBEsol left other forms near the best there, the lowest few were relaxed in r²SCAN too. Last, four in PBEsol began from the best structure of a nearby charge, which led to a lower state at a charge of −1. That stage, with its finds carried to nearby charges, lowered the first supercell's own state by 0.08 eV at 0, 0.36 eV at −1, 0.44 eV at −2, 0.23 eV at −3 and 0.20 eV at −4. Since the first supercell's size can decide between close structures, two more of them, at charges of −1 and −3, were relaxed in r²SCAN in a larger one too. No clearly lower state came of that.", "Only its likeliest places and some random ones were calculated, so a lower one may have been missed.", "A guest that takes a host atom's site, and leaves that atom between the others, can count as this defect too, but the search often misses such forms. The values aren't compared with those of the two as separate defects, which may cost less.", "Only the nearest neighbours are listed, so longer bonds may be left out.", "Every value leaves out spin–orbit coupling, which in r²SCAN hardly changes the host's gap.", "The host was relaxed with its symmetry kept. On a coarser k-mesh that both codes took, VASP's gap with the supercell's PAW files differs from our DFT code's in HSE06 by +0.005 eV (+0.1%), and in DD-RSH-CAM by +0.015 eV (+0.2%).", "DD-RSH-CAM's share of exact exchange comes from the electronic permittivity in r²SCAN, and wasn't made self-consistent. Fitted to the screening in the random-phase approximation on r²SCAN's bands, its inverse range is 1.41 Å⁻¹.", "The search can still miss a lower structure. In 91 settled defects of a random sample, twelve further random starting structures at each charge that they held lowered the least energy at some Fermi level by over 0.1 eV in 11, in r²SCAN's first supercell. The median of those falls was 0.4 eV (17% of the gap), and the largest 1.9 eV. Counting unstable charges too, 27 of 424 states fell by over 0.1 eV. This record's values include no such further random structures.", "At a charge of 0, −1, −2, −3 and −4, the search's last stage replaced its earlier state, for a gain of under 0.5 eV. That earlier state could still be the lower in a larger supercell or a hybrid.", "To scale any error here, 0.1 eV is 1.5% of this crystal's gap in HSE06. The tests and other runs of ours that the methods' notes cite mostly used earlier builds of the programs."], "on r²SCAN": ["Aligned by the mean electrostatic potential, HSE06's valence-band top lies 0.72 eV below r²SCAN's, and its conduction-band bottom 0.27 eV above r²SCAN's, whose gap is 5.63 eV with the supercell's settings. Unless it is said below, a deep level stays put while those edges move, so its depth changes by that edge's shift.", "With r²SCAN, VASP also relaxed the states that are stable or nearly so in a larger supercell, of 160 atoms whose images lie 13.2 Å apart, and corrected them likewise. That changed their energies by −0.01 eV at +1, +0.05 eV at 0, +0.09 eV at 0 with the electron trapped, −0.01 eV at 0 with the electron trapped in another way, +0.10 eV at −1, +0.20 eV at −2 and +0.38 eV at −3. The results include those changes, while the structures and the relaxation that follows a capture are the first cell's. Any other charge takes the change of the nearest one that was repeated without a trapped carrier. Counting from the valence-band top, the first cell alone gave (+1/−1) at 5.40 eV; (−1/−2) at 6.43 eV. Not all of that is settled.", "At a charge of +1, it has 3 O at 2.27 to 2.60 Å and 2 N at 2.46 Å. At a charge of −1, it has 3 O at 2.31 to 2.62 Å and 4 N at 2.44 to 2.84 Å, and one O atom has moved 1.2 Å off its site. At a charge of −2, with one unpaired electron and 46% of the atoms' spin on two Si, it has 3 O at 2.33 to 2.55 Å and 3 N at 2.45 to 2.63 Å, and one O atom has moved 1.6 Å off its site.", "At a charge of −3 it or the atoms near it can rearrange, but the best such structure that was found misses being stable by 0.25 eV where it comes nearest: it has 3 O at 2.38 to 2.82 Å, 4 N at 2.38 to 2.74 Å and 1 Si at 2.89 Å, and one O atom has moved 1.7 Å off its site.", "From its element at 0 K, whatever else that would form, it costs 0.77 eV less.", "The following capture's numbers are only for information, and aren't settled, since the energy of one of its two charges isn't. At a charge of 0 the defect can capture a hole from the valence-band top, which frees 5.67 eV. The atoms then move, by 2.8 amu^½ Å in mass-weighted distance, and give 2.31 eV to phonons, so the emission peaks at 3.36 eV. Of that relaxation, 0.25 eV is the correction for the cell's size, mostly for the ions' polarisation beyond it. The motion and its forces are only those within the cell. By the forces that set off that motion, the phonons' mean energy is 80 meV, and so the Huang–Rhys factor is 29. That makes the band 1.01 eV wide at half its height in the cold, and 1.06 eV at 300 K. The two states' parabolas cross 1.2 eV up, which is the classical barrier to capture without light. Any error in HSE06's gap passes into these energies. This capture is at the level (+1/0), 5.67 eV above the valence-band top and 0.94 eV below the conduction-band bottom. That isn't among the levels above, since the state at a charge of 0 misses being stable by 0.21 eV where it comes nearest. In that state the electron traps itself. 27% of its orbital is on one Si, with 33% in all on three N, 15% on one O and 7% on another Si nearby. The first Si's bond to O, of 1.64 Å, lengthens by 0.06 Å, and its 3 bonds to N, of 1.72 Å, lengthen by between 0.05 and 0.15 Å. The Si moves 0.30 Å relative to those neighbours.", "At a charge of −1 or −2 the defect has more electrons than its kind usually holds. The extra electrons may be trapped on the host's atoms beside it, and no run shows whether they would be lower if trapped far away.", "At a charge of −2 the last electron lies on the host, is repelled by the defect, and is bound by less than the conduction-band bottom moves from r²SCAN to HSE06, so that charge isn't counted. A charge more negative than 0 would be unusual for this defect, and isn't counted. Whether a charge more negative than +1 is stable isn't known, since that turns on an energy that this method can't give.", "These numbers aren't settled, and are only for information. With the Fermi level at the valence-band top, the formation energy came out at 2.52 eV at a charge of 0, 7.77 eV at −1, 14.29 eV at −2, 21.15 eV at −3, 28.52 eV at −4 and 36.19 eV at −5. Counted from the valence-band top, the runs put the level (+1/−1) at 5.46 eV and the level (−1/−2) at 6.52 eV.", "N₂ and O₂ are taken as no richer than at 1000 K and 1 bar, and all else is at 0 K. With the Fermi level less than 3.16 eV above the valence-band top its energy is below zero, so it would form until it had pushed the Fermi level back.", "HSE06 often makes so wide a gap too narrow, by a few tenths of an eV or, in the widest, by over 2 eV, so levels may lie further from one edge or both than is given, and one just inside the true gap may be missed. The edges' error also passes into the formation energies of charged states, and of those with a shallow or localised carrier.", "The chemical potentials rest on energies at 0 K in r²SCAN, by our DFT code, of the elements, the host and any competing phases, each relaxed within its symmetry and searched for lower magnetic states in small cells. Those phases were picked from lists of known and predicted crystals by earlier calculations and learned potentials' estimates, so one may have been missed. Unmeasured cells that seem to be only the host with a little of the guest weren't counted.", "The potentials depend on a compound of which our lists have no measured structure. If it isn't really so stable, the defect would usually cost less.", "Between the charges +1 and −1 this Na's Bader charge changes by only 0.01 e, so the carriers that make that difference probably lie mostly on the host's atoms.", "Between the charges −1 and −2 this Na's Bader charge changes by only 0.01 e, so the carriers that make that difference probably lie mostly on the host's atoms."], "on HSE06": ["Our DFT code then relaxed the perfect cell and nine of the defect's structures in HSE06, on the same lattice. The perfect cell's atoms hardly moved. The valence-band top and the gap of 6.60 eV are HSE06's by our DFT code for the crystal's own cell, whose atoms were relaxed likewise, but on a k-mesh and with its symmetry kept. That narrowed the gap by 0.02 eV.", "The study in r²SCAN has these doubts. At a charge of −2 the last electron lies on the host, is repelled by the defect, and is bound by less than the conduction-band bottom moves from r²SCAN to HSE06, so that charge isn't counted. A charge more negative than 0 would be unusual for this defect, and isn't counted. Whether a charge more negative than +1 is stable isn't known, since that turns on an energy that this method can't give. The hybrid started only from its structures and what those became in the other hybrid, so a level beside a charge of −1 isn't settled here either.", "At each structure's end our DFT code searched for a lower electronic state, with the net spin free. The atoms were held in that search, so it can miss a state that is lower only once they have moved. For the states that count it found none more than 0.03 eV lower.", "At a charge of −2 the defect was also relaxed from the structure and spin that it has in DD-RSH-CAM, which gave no clearly lower state that it holds tightly.", "With r²SCAN, VASP also relaxed the states that are stable or nearly so in a larger supercell, of 160 atoms whose images lie 13.2 Å apart, and corrected them likewise. That changed their energies by −0.01 eV at +1, −0.01 eV at 0, +0.10 eV at −1, +0.20 eV at −2 and +0.38 eV at −3. HSE06 wasn't run in that cell, and its energies at those charges are given the same changes. Any other charge takes the change of the nearest one that was repeated without a trapped carrier. Where its own electron is spread and not trapped, that state takes the change of the one without it.", "As the Fermi level rises through the gap, the defect's charge seems to go from +1 to −1, then −2. (+1/−1) isn't settled, and came out 5.44 eV above the valence-band top and 1.16 eV below the conduction-band bottom. It takes more than one electron at once (negative U), and there the charge 0 lies 0.74 eV higher. (−1/−2) isn't settled, and came out 6.48 eV above the valence-band top and 0.12 eV below the conduction-band bottom.", "Counting from the valence-band top, the study from r²SCAN's energies, in HSE06's gap of 6.62 eV on r²SCAN's structure, has (+1/−1) at 5.46 eV; (−1/−2) at 6.52 eV. Not all of that study's levels are settled.", "At a charge of +1, it has 3 O at 2.27 to 2.60 Å and 2 N at 2.46 Å. At a charge of −1, it has 3 O at 2.31 to 2.62 Å and 4 N at 2.44 to 2.84 Å, and one O atom has moved 1.2 Å off its site. At a charge of −2, with one unpaired electron and 55% of the atoms' spin on two Si, it has 3 O at 2.33 to 2.56 Å and 3 N at 2.44 to 2.64 Å, and one O atom has moved 1.6 Å off its site.", "At a charge of −3 it can rearrange, but the best such structure that was found misses being stable by 0.12 eV where it comes nearest: it has 3 N at 2.33 to 2.65 Å and 3 O at 2.38 to 2.76 Å, and one O atom has moved 1.7 Å off its site.", "The defect's own relaxation in HSE06 gained 0.00 eV at +1, 0.02 eV at 0, 0.01 eV at −1, 0.02 eV at −2, 0.05 eV at −3, 0.01 eV at −4 and 0.03 eV at −5.", "That near the conduction-band bottom, and at so high a charge, (−1/−2) may not lie in the gap at all, given the error of the correction for the cell's size. At a charge of −1 or −2 the defect has more electrons than its kind usually holds. The extra electrons may be trapped on the host's atoms beside it, and no run shows whether they would be lower if trapped far away.", "HSE06 often makes so wide a gap too narrow, by a few tenths of an eV or, in the widest, by over 2 eV, so levels may lie further from one edge or both than is given, and one just inside the true gap may be missed."], "on DD-RSH-CAM": ["Our DFT code then relaxed the perfect cell and nine of the defect's structures in DD-RSH-CAM, on the same lattice. The perfect cell's atoms moved by up to 0.09 Å, which gained 0.27 eV, and the defect's structures were given the same moves beforehand. The valence-band top and the gap of 8.13 eV are DD-RSH-CAM's by our DFT code for the crystal's own cell, whose atoms were relaxed likewise, but on a k-mesh and with its symmetry kept. That narrowed the gap by 0.09 eV. DD-RSH-CAM's share of exact exchange falls from 100% at short range to 31% at long range, which is the inverse of the crystal's electronic permittivity, and is half way between at 0.3 Å.", "The study in r²SCAN has these doubts. At a charge of −2 the last electron lies on the host, is repelled by the defect, and is bound by less than the conduction-band bottom moves from r²SCAN to HSE06, so that charge isn't counted. A charge more negative than 0 would be unusual for this defect, and isn't counted. Whether a charge more negative than +1 is stable isn't known, since that turns on an energy that this method can't give. The hybrid started only from its structures and what those became in the other hybrid, so a level beside a charge of −1 isn't settled here either.", "At each structure's end our DFT code searched for a lower electronic state, with the net spin free. The atoms were held in that search, so it can miss a state that is lower only once they have moved. For the states that count it found none more than 0.03 eV lower.", "At a charge of −2 the defect was also relaxed from the structure and spin that it has in HSE06, which gave no clearly lower state that it holds tightly.", "With r²SCAN, VASP also relaxed the states that are stable or nearly so in a larger supercell, of 160 atoms whose images lie 13.2 Å apart, and corrected them likewise. That changed their energies by −0.01 eV at +1, −0.01 eV at 0, +0.10 eV at −1, +0.20 eV at −2 and +0.38 eV at −3. DD-RSH-CAM wasn't run in that cell, and its energies at those charges are given the same changes. Any other charge takes the change of the nearest one that was repeated without a trapped carrier. Where its own electron is spread and not trapped, that state takes the change of the one without it.", "As the Fermi level rises through the gap, the defect's charge seems to go from +1 to −1, then −2, then −3. (+1/−1) isn't settled, and came out 6.71 eV above the valence-band top and 1.42 eV below the conduction-band bottom. It takes more than one electron at once (negative U), and there the charge 0 lies 0.58 eV higher. (−1/−2) isn't settled, and came out 7.62 eV above the valence-band top and 0.51 eV below the conduction-band bottom. (−2/−3) isn't settled, and came out 7.93 eV above the valence-band top and 0.20 eV below the conduction-band bottom.", "Counting from the valence-band top, the study from r²SCAN's energies, in HSE06's gap of 6.6 eV, has (+1/−1) at 5.46 eV; (−1/−2) at 6.52 eV. That puts (+1/−1) 1.15 eV and (−1/−2) 0.10 eV below HSE06's conduction-band bottom. Not all of that study's levels are settled.", "At a charge of +1, it has 3 O at 2.31 to 2.60 Å and 4 N at 2.49 to 2.85 Å. At a charge of −1, it has 3 O at 2.32 to 2.63 Å and 4 N at 2.44 to 2.79 Å, and one O atom has moved 1.2 Å off its site. At a charge of −2, with one unpaired electron and 56% of the atoms' spin on two Si, it has 3 O at 2.32 to 2.61 Å and 3 N at 2.41 to 2.69 Å, and one O atom has moved 1.6 Å off its site. At a charge of −3, it has 4 N at 2.32 to 2.79 Å and 3 O at 2.39 to 2.79 Å, and one O atom has moved 1.7 Å off its site.", "The defect's own relaxation in DD-RSH-CAM gained 0.01 eV at +1, 0.05 eV at 0, 0.08 eV at −1, 0.22 eV at −2, 0.24 eV at −3, 0.23 eV at −4 and 0.39 eV at −5.", "The following capture's numbers are only for information, and aren't settled, since one of its two states isn't counted as stable. At a charge of −2 the defect can capture a hole from the valence-band top, which frees 7.62 eV. The atoms then move, by 3.5 amu^½ Å in mass-weighted distance, and give 1.00 eV to phonons, so the emission peaks at 6.62 eV. Of that relaxation, 0.22 eV is the correction for the cell's size, mostly for the ions' polarisation beyond it. The motion and its forces are only those within the cell. By the forces that set off that motion, the phonons' mean energy is 89 meV, and so the Huang–Rhys factor is 11. That makes the band 0.70 eV wide at half its height in the cold, and 0.72 eV at 300 K. The two states' parabolas cross 11.0 eV up, which is the classical barrier to capture without light. Any error in DD-RSH-CAM's gap passes into these energies.", "That near the conduction-band bottom, and at so high a charge, (−2/−3) may not lie in the gap at all, given the error of the correction for the cell's size. At a charge of −1 or −2 or −3 the defect has more electrons than its kind usually holds. The extra electrons may be trapped on the host's atoms beside it, and no run shows whether they would be lower if trapped far away.", "In our tests on oxides of Zn, Cd or main-group metals, DD-RSH-CAM's gap was usually wider than the measured one, in nine of them by 0.7 eV on average. So this gap may be too wide, and levels may lie nearer one edge or both than is given."]}, "run_times": ["HSE06 single point, with a search for lower states, in our DFT code (80 atoms): 17 s on one H200.", "HSE06 relaxation, with a search for lower states, in our DFT code (80 atoms): 10 s on one H200.", "HSE06 band edges of the host in our DFT code (10 atoms): 11 s on 16 vCPUs (AMD EPYC).", "HSE06 relaxation of the host's own cell in our DFT code (10 atoms): 100 s on 8 vCPUs (Intel Xeon).", "HSE06 band edges of the host in our DFT code (10 atoms): 27 s on 8 vCPUs (Intel Xeon).", "HSE06 relaxation, with a search for lower states, in our DFT code, 9 runs (81 atoms): 169 to 1,076 s each on 8 vCPUs (AMD EPYC, Intel Xeon).", "DD-RSH-CAM single point, with a search for lower states, in our DFT code (80 atoms): 17 s on one H200.", "DD-RSH-CAM relaxation, with a search for lower states, in our DFT code (80 atoms): 17 s on one H200.", "DD-RSH-CAM band edges of the host in our DFT code (10 atoms): 16 s on 16 vCPUs (AMD EPYC).", "DD-RSH-CAM relaxation of the host's own cell in our DFT code (10 atoms): 52 s on 8 vCPUs (AMD EPYC).", "DD-RSH-CAM band edges of the host in our DFT code (10 atoms): 79 s on 8 vCPUs (Intel Xeon).", "DD-RSH-CAM relaxation, with a search for lower states, in our DFT code, 9 runs (81 atoms): 302 to 1,565 s each on 8 vCPUs (AMD EPYC).", "DD-RSH-CAM single point, with a search for lower states, in our DFT code (81 atoms): 127 s on 8 vCPUs (AMD EPYC).", "HSE06 single point of a reference in our DFT code (1 atoms): 18 s on 8 vCPUs (AMD EPYC).", "r²SCAN single point, with a search for lower states, in our DFT code, 4 runs (80 to 81 atoms): 34 to 165 s each on 8 vCPUs (AMD EPYC, Intel Xeon).", "r²SCAN single point of a reference in our DFT code (1 atoms): 4 s on 8 vCPUs (AMD EPYC)."]}